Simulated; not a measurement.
{"formula": "C14H12CdO7", "space_group": "Ima2", "property": "effective masses", "method": {"name": "r²SCAN+rVV10 without spin–orbit coupling or phonons, as the bare bands' conductivity masses, averaged over each edge's carriers at 300 K", "program": "The DFT code and BoltzTraP2 26.3.1"}, "notes": ["A carrier's mass is the harmonic mean over directions.", "The distance to the next band is the least at one k-point, among the states within 0.1 eV of the edge.", "A density-of-states mass gives the effective density of states at 300 K, and can lie under the conductivity mass where a band isn't parabolic.", "Values are capped at 50 mₑ. A heavier mass is only rough, and the interpolation's noise can make it far too light.", "Coordinates of k are in the reciprocal axes of the conventional cell.", "The remaining notes are on the crystal's structure and ground state.", "The gap in r²SCAN+rVV10 is typically 20 to 30% too narrow, by our tests."], "caution": "Some of these results are doubtful; see the notes after them.", "structure": {"cell": {"a": 30.715, "b": 7.669, "c": 5.666}, "sites": [["Cd", "4b", 0.25, 0.0579, -0.0045], ["H", "8c", 0.0187, 0.1455, 0.1463], ["H", "8c", 0.0676, 0.6389, 0.2428], ["H", "8c", 0.0935, 0.1576, 0.9796], ["H", "8c", 0.1426, 0.6185, 0.0792], ["H", "8c", 0.2253, 0.7269, 0.8171], ["H", "8c", 0.2249, 0.0941, 0.5187], ["C", "8c", 0.0392, 0.0008, 0.4536], ["C", "8c", 0.0457, 0.0845, 0.2379], ["C", "8c", 0.0737, 0.5754, 0.0752], ["C", "8c", 0.0874, 0.0917, 0.1454], ["C", "8c", 0.1153, 0.5644, 0.9828], ["C", "8c", 0.1225, 0.0187, 0.2668], ["C", "8c", 0.1671, 0.0327, 0.1693], ["O", "4a", 0, 0, 0.5704], ["O", "4b", 0.25, 0.1501, 0.5977], ["O", "4b", 0.25, 0.6946, 0.2938], ["O", "8c", 0.1736, 0.0931, 0.9668], ["O", "8c", 0.199, 0.5204, 0.7983]], "relaxed_in": "r²SCAN+rVV10", "starting_structure": "a measured one from the Crystallography Open Database"}, "values": {"electron_mass_mₑ": 7.7, "electron_masses_by_direction_mₑ": {"along b": 5.7, "along c": 9.2, "along a": 9.7}, "electron_density_of_states_mass_mₑ": 10, "effective_density_of_conduction_states_at_300_K_per_cm3": 8e+20, "conduction_bottom_at": "near k = (1, 0, 0.33)", "distance_to_the_next_conduction_band_eV": 0.0, "hole_mass_mₑ": 35, "hole_masses_by_direction_mₑ": {"along c": 13, "along a": "over 50", "along b": "over 50"}, "hole_density_of_states_mass_mₑ": 19, "effective_density_of_valence_states_at_300_K_per_cm3": 2e+21, "valence_top_at": "near k = (0, 0, 0.4)", "distance_to_the_next_valence_band_eV": 0.0}, "ground_state": {"method": "r²SCAN+rVV10", "program": "dft", "energy_above_hull_meV_per_atom": 166, "magnetic_order": "none"}, "notes_on_the_results": {"notes": ["Holes, whose edge lies at a point near k = (0, 0, 0.4): 12.9 mₑ along c, 190 along a and 490 along b, with a harmonic mean of 35.4. Their density-of-states mass, with all bands and valleys, is 18.5 mₑ. At the edge's own wavevector, the next band lies 0.02 eV lower. Among the states within 0.1 eV of the edge, that vertical distance falls to zero.", "The remaining notes are on the crystal's structure and ground state.", "Its volume ends 5% smaller than in the measured structure from which it began."], "on_the_method": {"known_error": "We have no test on bands as narrow as its electrons' and holes', whose masses depend strongly on the functional, and whose real carriers often hop as small polarons."}}, "run_times": {"this_property": ["r²SCAN+rVV10 single point with band energies, 7 runs (68 atoms, 15 k-points): from 11 s (bands at 1 k-point) to 3.4 min (bands at 320 k-points) on 16 vCPUs (AMD EPYC), summing to 11 min.", "BoltzTraP2, band interpolation and Boltzmann transport (68 atoms, 6 bands, 286 irreducible k-points): 4 s on 4 vCPUs (AMD EPYC).", "Together these used 2.9 vCPU-hours."]}}